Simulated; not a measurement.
{"formula": "C18H12N2O6", "space_group": "P-1", "property": "band gap", "method": {"name": "HSE06, without phonons or spin–orbit coupling, but for the values that name the coupling", "program": "dft", "known_error": ""}, "notes": ["HSE06's band edges were sought on its k-mesh, at points where the ground state's bands lie at or near their edges, and where its own levels pointed to a narrower gap. So a place that symmetry doesn't fix is usually taken from those bands, and is only rough.", "Coordinates of k are in the reciprocal axes of the conventional cell."], "values": {"band_gap_eV": 2.99, "gap_type": "indirect", "valence_top_at": "zone-boundary point k = (0.5, 0, 0)", "conduction_bottom_at": "Γ", "least_direct_gap_eV": 3.09, "least_direct_gap_at": "near k = (−0.12, 0.3, 0.49)", "band_gap_with_spin_orbit_eV": 2.99}, "structure": {"cell": {"a": 6.996, "b": 10.161, "c": 11.537, "alpha": 92.72, "beta": 103.68, "gamma": 110.38}, "sites": [["C", "2i", 0.0157, 0.4998, 0.1228], ["C", "2i", 0.0654, 0.4089, 0.9389], ["C", "2i", 0.0482, 0.0935, 0.6049], ["C", "2i", 0.0797, 0.4096, 0.0609], ["C", "2i", 0.1507, 0.9491, 0.4764], ["C", "2i", 0.1955, 0.042, 0.5798], ["C", "2i", 0.2824, 0.9829, 0.0811], ["C", "2i", 0.2979, 0.2443, 0.2979], ["C", "2i", 0.3003, 0.3482, 0.2226], ["C", "2i", 0.3134, 0.8842, 0.7576], ["C", "2i", 0.3478, 0.9173, 0.1762], ["C", "2i", 0.3782, 0.4877, 0.6426], ["C", "2i", 0.3813, 0.592, 0.5683], ["C", "2i", 0.3803, 0.8179, 0.852], ["C", "2i", 0.42, 0.1151, 0.068], ["C", "2i", 0.45, 0.0174, 0.7447], ["C", "2i", 0.4587, 0.274, 0.4025], ["C", "2i", 0.4622, 0.4824, 0.2516], ["H", "2i", 0.0273, 0.4984, 0.218], ["H", "2i", 0.1196, 0.3388, 0.8934], ["H", "2i", 0.0889, 0.1641, 0.6877], ["H", "2i", 0.1284, 0.9329, 0.0174], ["H", "2i", 0.1584, 0.8327, 0.6948], ["H", "2i", 0.1704, 0.1412, 0.2722], ["H", "2i", 0.2686, 0.9097, 0.4597], ["H", "2i", 0.248, 0.8139, 0.1897], ["H", "2i", 0.2494, 0.3855, 0.6173], ["H", "2i", 0.2798, 0.7147, 0.865], ["H", "2i", 0.4613, 0.1963, 0.463], ["H", "2i", 0.4646, 0.561, 0.1912], ["O", "2i", 0.0945, 0.4361, 0.4226], ["O", "2i", 0.1428, 0.3081, 0.1178], ["O", "2i", 0.1829, 0.1212, 0.8941], ["O", "2i", 0.2021, 0.6588, 0.4019], ["O", "2i", 0.3989, 0.0933, 0.657], ["O", "2i", 0.4768, 0.3028, 0.9599], ["N", "2i", 0.2155, 0.5604, 0.4574], ["N", "2i", 0.3562, 0.1841, 0.968]], "relaxed_in": "r²SCAN+rVV10", "starting_structure": "a measured one from the Crystallography Open Database"}, "ground_state": {"method": "r²SCAN+rVV10", "program": "dft", "energy_above_hull_meV_per_atom": 423, "band_gap_eV": 2.2, "magnetic_order": "none"}, "notes_on_the_results": {"notes": ["Spin–orbit coupling doesn't change the gap in r²SCAN on this structure, and so is taken not to change HSE06's.", "The remaining notes are on the crystal's structure and ground state.", "Its volume ends 7% smaller than in the measured structure from which it began. The calculation leaves out thermal and zero-point expansion."]}, "run_times": {"this_property": ["HSE06 single point with band energies (76 atoms, 12 k-points, bands at 8 k-points): 53 s on 32 vCPUs (Intel Xeon).", "r²SCAN single point, 2 runs (76 atoms): 16 s (18 k-points) and 31 s (60 k-points) on 16 vCPUs.", "r²SCAN single point with band energies, 2 runs (76 atoms, 18 k-points): 24 s (bands at 75 k-points) and 27 s (bands at 67 k-points) on 16 vCPUs (AMD EPYC).", "r²SCAN+SOC single point with band energies (76 atoms, 18 k-points, with a search for the band edges over many further k-points): 28 s on 16 vCPUs (AMD EPYC).", "Together these used 62 vCPU-minutes.", "Of these, the runs added for a study of the band edges with spin–orbit coupling (methods run: r²SCAN, r²SCAN+SOC) used 34 vCPU-minutes.", "A calculation may also rest on runs that weren't added for it."]}}